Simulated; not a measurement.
{"formula": "CsCuCrF6", "space_group": "Imma", "property": "refractive index and optical absorption", "method": {"name": "r²SCAN+U by independent particles, moved to HSE06's gap, without excitons, local fields, phonons or spin–orbit coupling", "program": "dft", "known_error": "We have no test on magnets, and in our tests on 54 other crystals with direct gaps over 1.2 eV, it missed the refractive index measured below the gap by 3% on average."}, "notes": ["The onsets share the error of HSE06's gap. In our tests on 44 magnetic insulators of 3d metals, HSE06 missed the measured gap, mostly an edge of absorption, by 0.7 eV on average, and was usually too wide.", "The remaining notes are on the crystal's structure and ground state.", "r²SCAN+U can choose the wrong magnetic order, or give one to a crystal that really has none."], "caution": "Some of these results are doubtful; see the notes after them.", "structure": {"cell": {"a": 7.066, "b": 7.379, "c": 10.552}, "sites": [["Cs", "4e", 0, 0.25, 0.6202], ["Cu", "4c", 0.25, 0.25, 0.25], ["Cr", "4a", 0, 0, 0], ["F", "4e", 0, 0.25, 0.3138], ["F", "4e", 0, 0.25, 0.9433], ["F", "16j", 0.1926, 0.0457, 0.1211]], "relaxed_in": "r²SCAN+U (U = 1 eV on Cr)", "starting_structure": "a calculated one from the Materials Project"}, "values": {"refractive_index_at_long_wavelengths": 1.51, "electronic_permittivity": 2.28, "refractive_index_at_589_nm": 1.52, "refractive_index_at_589_nm_by_polarisation": {"along a": 1.55, "along b": 1.5, "along c": 1.52}, "birefringence_at_long_wavelengths": 0.049, "birefringence_at_589_nm": 0.054, "abbe_number": 62, "onset_of_direct_absorption_at_1_per_μm_eV": 4.75, "onset_above_band_gap_eV": 0.69, "onset_of_direct_absorption_at_10_per_μm_eV": 5.61, "direct_absorption_at_589_nm_per_μm": 0, "efficiency_of_an_ideal_solar_cell_0.5_μm_thick_by_direct_absorption_percent": 0.0}, "ground_state": {"method": "r²SCAN+U", "program": "dft", "energy_above_hull_meV_per_atom": 0, "magnetic_order": "antiferromagnetic"}, "notes_on_the_results": {"notes": ["Every transition is moved up by 3.10 eV, which makes the least direct gap 4.07 eV, as in HSE06. That is also its band gap, to within 0.02 eV.", "The transition across r²SCAN+U's least direct gap is forbidden or nearly so: its Kane energy 2|p|²/m is under 0.01 eV. No transition at that point up to 3.0 eV higher has a mean Kane energy of 1 eV.", "Direct absorption that is under 1 per μm, but can still matter in a thick piece, begins at the least direct gap of 4.07 eV.", "Some polarisation reaches 1 per μm at 4.09 eV, and each has done so by 4.84 eV. But they don't all reach it at once until 5.09 eV. By axis, it is first reached at 4.85 eV along a, 4.74 eV along b and 4.75 eV along c.", "Up to 11 eV, the mean ε₂, smoothed by 0.1 eV, has peaks of 0.30 at 5.6 eV, 0.45 at 6.0 eV, 0.59 at 6.8 eV and 0.63 at 7.9 eV.", "The shift exceeds the gap that it corrects, so the strength of the absorption near the edge is uncertain. Where that absorption is strong, the index is uncertain too, even at long wavelengths. In a magnet one shift for all transitions is crude, and those within an ion's own shell, which colour many such crystals, are missing. Its magnetic order, with its orbitals, has less symmetry than the given structure, and so adds to any difference between polarisations. Domains, or warmth, would average that part out.", "The order of its spins splits polarisations that the given structure makes alike, so the spread of the onsets is unsure, and the birefringence may owe something to that order.", "The remaining notes are on the crystal's structure and ground state.", "In its magnetic order, a distortion strains the crystal by up to 0.2% and shifts atoms by up to 0.02 Å, which is averaged out in the structure that is given.", "The crystal has moments on Cu, which has no U, and in our tests on such compounds the gap in r²SCAN+U was typically a third of HSE06's."]}, "run_times": {"this_property": ["HSE06 single point with band energies (36 atoms, 16 k-points, bands at 4 k-points, spin-polarised): 1.9 min on 32 vCPUs (Intel Xeon).", "r²SCAN+U single point with independent-particle optics (36 atoms, 96 k-points, 48-point k-mesh for the optics, 302 bands, k·p interpolation between the k-points, spin-polarised): 6.4 min on 16 vCPUs (Intel Xeon).", "r²SCAN+U single point with independent-particle optics (36 atoms, 96 k-points, 1 k-point for the optics, 67 empty bands, spin-polarised): 3.4 min on 16 vCPUs (AMD EPYC).", "Together these used 3.6 vCPU-hours."]}}